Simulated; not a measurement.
{"material": "amorphous Ni₆₅Hf₁₆N₁₀Co₉", "nominal_atomic_percent": {"Co": 9.0, "Hf": 16.0, "N": 10.0, "Ni": 65.0}, "how_its_cells_were_made": "The learned potential PET-OMat-S 1.0 cooled 6 melts of about 100 atoms (starting temperature 3300 to 3800 K) at 74 to 84 K/ps, with its pressure corrected to DFT's, to 45% of their starting temperature, and then to 300 K in a few ps. VASP, in r²SCAN at one k-point, with collinear spin from a ferromagnetic start, then relaxed each glass's atoms and volume at 0 K. Springs keep nitrogen atoms from pairing while a cell is hot, so a real melt might lose that nitrogen as gas. So fast a quench leaves more disorder than a real glass has, and the composition may really crystallise or unmix.", "cell": "Number 6 of 6. One cell's values scatter about the glass's.", "atoms_in_the_cell": {"Co": 9, "Hf": 16, "N": 11, "Ni": 66}, "structure": {"method": "A learned potential's quench, relaxed in r²SCAN by VASP.", "cubic_cell_side_angstrom": 10.632, "positions_angstrom": {"Co": [[2.05, 8.56, 6.27], [0.99, 9.9, 3.56], [10.12, 6.35, 2.03], [1.83, 10.41, 1.33], [9.6, 7.97, 3.52], [0.55, 8.48, 1.71], [2.27, 8.18, 0.06], [2.84, 6.48, 7.13], [1.62, 7.85, 8.48]], "Hf": [[8.79, 8.59, 0.47], [6.34, 5.81, 1.7], [0.37, 3.87, 6.24], [7.27, 10.17, 4.55], [0.93, 3.96, 3.11], [4.96, 3.38, 6.81], [7.66, 5.03, 6.3], [1.54, 7.18, 3.92], [8.47, 2.02, 6.9], [6.77, 6.62, 9.04], [9.21, 4.87, 9.93], [4.82, 8.64, 2.66], [4.6, 9.17, 6.55], [7.22, 2.76, 0.74], [9.57, 7.86, 8.06], [4.27, 3.21, 3.55]], "N": [[5.91, 3.81, 5.02], [10.25, 4.64, 1.29], [1.07, 5.32, 4.81], [6.04, 5.04, 7.71], [0.99, 2.52, 4.7], [7.97, 6.86, 7.21], [8.87, 6.94, 9.83], [5.22, 9.55, 4.54], [7.13, 4.86, 10.56], [5.81, 8.53, 8.45], [8.74, 3.89, 7.96]], "Ni": [[2.72, 2.49, 5.74], [9.36, 10.09, 2.74], [3.23, 0.94, 10.28], [3.82, 7.3, 4.95], [7.78, 6.1, 3.72], [8.98, 3.22, 4.62], [0.16, 1.4, 7.59], [4.13, 0.97, 7.13], [7.3, 9.47, 9.13], [3.11, 3.43, 9.83], [0.72, 1.19, 10.15], [7.06, 8.58, 6.96], [3.14, 9.64, 4.25], [2.58, 5.96, 9.77], [7.41, 8.11, 2.59], [9.09, 0.73, 0.61], [6.46, 0.5, 7.04], [1.95, 6.43, 1.49], [5.06, 10.27, 8.97], [10.52, 9.13, 5.4], [3.77, 6.07, 2.94], [10.41, 1.12, 5.08], [2.38, 1.79, 8.21], [2.16, 1.4, 3.7], [5.62, 0.49, 0.47], [2.54, 4.13, 7.58], [5.44, 5.52, 4.44], [7.23, 1.12, 9.37], [2.7, 9.98, 8.51], [0.78, 5.59, 8.38], [6.01, 1.48, 2.74], [5.05, 2.07, 9.18], [6.25, 7.72, 4.78], [0.23, 6.98, 10.33], [3.0, 5.0, 5.16], [6.9, 3.78, 3.43], [0.52, 9.82, 7.62], [8.64, 7.57, 5.52], [4.38, 5.32, 8.59], [4.55, 0.86, 4.78], [3.97, 9.46, 0.32], [0.2, 1.16, 2.32], [8.88, 10.16, 6.71], [1.17, 4.51, 0.28], [6.15, 8.44, 0.48], [4.54, 2.47, 1.02], [8.84, 4.28, 2.43], [3.37, 4.52, 1.32], [3.85, 0.52, 2.23], [6.73, 2.03, 5.07], [0.49, 6.7, 6.29], [6.96, 3.53, 8.69], [4.28, 6.8, 0.6], [5.24, 4.35, 10.47], [9.34, 10.59, 9.01], [10.12, 2.82, 0.89], [0.5, 9.48, 10.06], [2.14, 2.36, 1.32], [1.98, 0.26, 6.08], [4.11, 7.8, 8.97], [9.26, 2.37, 9.31], [8.42, 1.71, 2.87], [9.81, 5.58, 4.48], [5.15, 6.46, 6.66], [0.78, 3.28, 8.98], [7.24, 10.35, 1.78]]}}, "density": {"method": "The volume that VASP's r²SCAN gave after the learned potential's quench.", "known_error": "Against 31 measured amorphous metals it was 3% high on average, and its root-mean-square error in a change was 9%.", "g_per_cm3": 10.2}}